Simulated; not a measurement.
{"formula": "AlP", "space_group": "F-43m", "property": "point defect", "of": {"defect": "P on Al's site"}, "method": {"name": "r²SCAN supercell at one k-point, searched from several starting structures in PBEsol, corrected for its size, and set against HSE06's band edges, with the energies of the states that are stable or nearly so from a larger supercell of 128 atoms", "program": "VASP 6.6.1, with our DFT code for the band edges and the permittivity, and pydefect 0.10.1 for the correction", "known_error": "This sort of defect wasn't checked systematically, but donors' levels deeper than 0.1 eV were 0.4 eV from measured ones on average, and anion vacancies' 0.6 eV; formation energies were 0.5 eV off for Schottky and Frenkel pairs, nearly all in halides, and a like calculation of neutral oxygen vacancies was 0.8 eV off; those tests had no larger supercell."}, "notes": ["The remaining notes are on the crystal's structure and ground state.", "The gap in r²SCAN is typically 20 to 30% too narrow, by our tests."], "caution": "Some of these results are doubtful; see the notes after them.", "structure": {"cell": {"a": 5.479}, "sites": [["Al", "4a", 0, 0, 0], ["P", "4c", 0.25, 0.25, 0.25]], "relaxed_in": "r²SCAN", "starting_structure": "a measured one from the Crystallography Open Database"}, "values": {"host_band_gap_eV": 2.29, "stable_charges": [2, 1, 0, -1], "transition_levels": [{"charges": "+2/+1", "above_valence_band_eV": 1.19, "below_conduction_band_eV": 1.11}, {"charges": "+1/0", "above_valence_band_eV": 1.65, "below_conduction_band_eV": 0.64}, {"charges": "0/-1", "above_valence_band_eV": 2.28, "below_conduction_band_eV": 0.01}], "formation_energy_with_fermi_level_at_valence_band_top_eV": {"+2": -0.86, "+1": 0.32, "0": 1.97, "-1": 4.26, "-2": 7.05}, "formation_energy_with_fermi_level_in_mid_gap_eV": 1.43, "growth_for_these_energies": {"favours_the_defect": "most", "chemical_potentials_from_elements_at_0_K_eV": {"P": 0.0, "Al": -1.49}, "in_equilibrium_with": ["elemental P"]}, "opposite_growth": {"chemical_potentials_from_elements_at_0_K_eV": {"P": -1.49, "Al": 0.0}, "in_equilibrium_with": ["elemental Al"], "adds_to_formation_energy_eV": 2.98}, "unpaired_electrons": {"+2": 0, "+1": 1, "0": 0, "-1": 1}, "capture_of_a_carrier": {"charge_before": 1, "captures": "hole", "zero_phonon_line_eV": 1.19, "relaxation_energy_eV": 0.3, "mean_phonon_energy_meV": 42, "huang_rhys_factor": 7.1, "classical_barrier_to_nonradiative_capture_eV": 0.65, "emission_peak_if_radiative_eV": 0.88, "emission_width_at_300_K_eV": 0.32}}, "ground_state": {"method": "r²SCAN", "program": "our DFT code", "energy_above_hull_meV_per_atom": 0, "magnetic_order": "none"}, "notes_on_the_results": {"notes": ["Charges from +2 to −2 were calculated, in a supercell of 54 atoms whose images lie 11.6 Å apart. There, at one mean-value k-point, away from Γ, VASP relaxed 16 defect structures with PBEsol, and then, with r²SCAN, the best at each charge that the defect held. A relaxation stops, often at its first step in the second functional, once it is predicted to gain under 4 meV more in the first or 8 meV in the second, and that gain is counted. One that runs out of steps may have up to 50 meV left. The size correction (after Kumagai and Oba) uses a static permittivity of 9.5.", "Aligned by the mean electrostatic potential, HSE06's valence-band top lies 0.32 eV below r²SCAN's, and its conduction-band bottom 0.04 eV above r²SCAN's, whose gap is 1.93 eV with the supercell's settings. Unless it is said below, a deep level stays put while those edges move, so its depth changes by that edge's shift.", "With r²SCAN, VASP also relaxed the states that are stable or nearly so in a larger supercell, of 128 atoms whose images lie 15.5 Å apart, and corrected them likewise. That changed their energies by −0.07 eV at +2, +0.06 eV at +1, +0.15 eV at 0 and +0.06 eV at −1. The results include those changes, while the structures, the relaxation that follows a capture and any other state's energy are the first cell's. Counting from the valence-band top, the first cell alone gave (+2/+1) at 1.05 eV; (+1/0) at 1.56 eV. A still larger cell might move (+2/+1) by up to as much again, either way.", "At a charge of +2, it has 4 P at 2.26 Å, where Al had 4 P at 2.37 Å. At a charge of +1, with one unpaired electron and 72% of the atoms' spin on three P, it has 4 P at 2.29 to 2.36 Å, where Al had 4 P at 2.37 Å. At a charge of 0, it has 4 P at 2.32 to 2.45 Å, where Al had 4 P at 2.37 Å. At a charge of −1, with one unpaired electron and 45% of the atoms' spin on one P, it has 3 P at 2.28 to 2.33 Å, where Al had 4 P at 2.37 Å, and lies 1.0 Å off the site.", "At a charge of −2 it or the atoms near it can rearrange, but the best such structure that was found misses being stable by 0.50 eV where it comes nearest: it has 3 P at 2.30 to 2.39 Å, where Al had 4 P at 2.37 Å, and lies 0.9 Å off the site.", "At a charge of +1 the defect can capture a hole from the valence-band top, which frees 1.19 eV. The atoms then move, by 1.5 amu^½ Å in mass-weighted distance, and give 0.30 eV to phonons, so the emission peaks at 0.88 eV. Of that relaxation, 0.05 eV is the correction for the cell's size, mostly for the ions' polarisation beyond it. The motion and its forces are only those within the cell. By the forces that set off that motion, the phonons' mean energy is 42 meV, and so the Huang–Rhys factor is 7.1. That makes the band 0.27 eV wide at half its height in the cold, and 0.32 eV at 300 K. The two states' parabolas cross 0.65 eV up, which is the classical barrier to capture without light. Any error in HSE06's gap passes into these energies. Stiff modes rule the phonons' mean energy, so the Huang–Rhys factor is a lower bound. In our tests in GaN, this method's emission peaks were 0.15 to 0.9 eV too low.", "With the Fermi level less than 0.43 eV above the valence-band top its energy is below zero, so it would form until it had pushed the Fermi level back.", "The level (0/−1) lies inside r²SCAN's own conduction band, and would leave the gap if it moved with that edge to HSE06's. The level (0/−1) lies so near the conduction-band bottom that the charge −1 may not be stable. Only the nearest neighbours are listed, so longer bonds may be left out."]}, "run_times": {"this_property": ["Our DFT code, r²SCAN single point (2 atoms, 6×6×6 k-mesh): 3 s on 4 vCPUs (Intel Xeon).", "Our DFT code, HSE06 single point with band energies (2 atoms, 6×6×6 k-mesh, bands at 2 k-points): 7 s on 16 vCPUs (Intel Xeon).", "Our DFT code, r²SCAN single point with band energies (2 atoms, 432 k-points, bands at 4 k-points): 3 s on 4 vCPUs (Intel Xeon).", "Our DFT code, r²SCAN DFPT Γ-point phonons, permittivity and Born charges with their ground state (2 atoms, 6×6×6 k-mesh, 6×6×6 k-mesh for the density and further k-points of its own for the field's response): 7 s on 4 vCPUs (Intel Xeon).", "pydefect, finite-size charge corrections, 21 runs: 2 to 3 s each on 4 vCPUs, summing to 47 s.", "Its runs, timed or not, include those on the perfect crystal, and any on an element, but not those behind its hull of competing phases."]}}